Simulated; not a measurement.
{"formula": "NaY(CN2)2", "space_group": "Pbcn", "property": "spin–orbit splittings at the band edges", "method": {"name": "r²SCAN with spin–orbit coupling", "program": "dft", "known_error": "In our tests on 11 semiconductors with no atom heavier than tellurium, r²SCAN's split-off energies were typically 5% under the measured ones (in Carrier and Wei, arXiv:cond-mat/0403409), while its gaps are usually too narrow, and its spin splittings have had only one test against measurement (Sakano et al., arXiv:1205.3005)."}, "notes": ["The bands, and so the gap, were made self-consistent with spin–orbit coupling, with no atom moved.", "The crystal has an inversion, which with time reversal keeps every level twofold, so no band's spins are split.", "The remaining notes are on the crystal's structure and ground state.", "The gap in r²SCAN is typically 20 to 30% too narrow, by our tests."], "structure": {"cell": {"a": 9.917, "b": 7.335, "c": 6.29}, "sites": [["Na", "4c", 0, 0.1213, 0.25], ["Y", "4c", 0, 0.6307, 0.25], ["C", "8d", 0.2467, 0.3779, 0.0853], ["N", "8d", 0.1232, 0.3977, 0.0688], ["N", "8d", 0.1322, 0.1408, 0.6014]], "relaxed_in": "r²SCAN", "starting_structure": "a guess, made by putting other elements into another crystal's structure, and relaxing or resizing it with learned potentials"}, "values": {"r²SCAN_gap_without_the_coupling_eV": 4.23, "r²SCAN_gap_with_the_coupling_eV": 4.22, "valence_top_at": "Γ", "conduction_bottom_at": "Γ", "valence_spin_splitting_meV": 0, "valence_spin_splitting_coefficient_α_eV_Å": 0, "conduction_spin_splitting_meV": 0, "conduction_spin_splitting_coefficient_α_eV_Å": 0}, "ground_state": {"method": "r²SCAN", "program": "dft", "energy_above_hull_meV_per_atom": 0, "magnetic_order": "none"}, "notes_on_the_results": {"notes": ["Without the coupling, neither edge is a threefold level that lies clear of the other bands, so no split-off energy is given."]}, "run_times": {"this_property": ["r²SCAN+SOC single point with band energies (32 atoms, 24 k-points, with a search for the band edges over many further k-points): 24 s on 16 vCPUs (Intel Xeon)."]}}